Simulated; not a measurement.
{"title": "A matched pair for the selective deposition of Mo: MoO₂Cl₂, with hexyne as the inhibitor, on Mo(110) and on ZrO₂", "precursor": "MoO₂Cl₂ [dichlorodioxomolybdenum]", "inhibitor": "hexyne [3-hexyne]", "co-reactant": "H₂ [hydrogen]", "series": ["Selective deposition: MoO₂Cl₂ [dichlorodioxomolybdenum], after each inhibitor, on two surfaces. The first is bare Mo(110), and the second is hydroxylated monoclinic ZrO₂(-111), with 4.5 bridging OH per nm²", "Selective deposition: MoO₂Cl₂ [dichlorodioxomolybdenum], after hexyne [3-hexyne], on two surfaces. The first is bare Mo(110), and the second is each member in turn"], "method": "Plane-wave PAW DFT, on periodic slabs. Learned potentials quenched any glass and proposed the poses and paths, and r²SCAN+rVV10 refined the lowest, so it gives the structures, bond lengths and charges. The other functionals' energies are single points on those structures, with hybrids only where the slab has a gap. A lower pose or path may exist, and only a few sorts of first reaction were searched. On a layer those were up to three sorts at what is left of the surface, and one attack on the inhibitor.", "known_errors": "Such calculations failed our test of whether they predict a measured selectivity. A kinetic rule, which we fixed beforehand, turned their energies into a call of growth on one surface, on the other, or with no selectivity. It was right for 22 of 50 published cases (44%), where always saying “no selectivity” is right for 25. Of the 25 selective cases it got 6 and had 3 backwards, and it called 9 of the other 25 selective. Where all the functionals agreed it was right for 19 of 38. On 24 further cases it got 11, as does that same guess. This tests the slabs, the energies and that rule together, and says nothing of any one energy's accuracy. The simpler comparisons of rates that are given here weren't tested themselves, and neither they nor the methods' agreement should be read as a forecast of whether or where a film grows. Each surface is one small, ideal patch, which is taken to stay as it is. A rate is that of the most reactive site that was found, however scarce, so a face with few such sites can seem as reactive as one with many. Steps, grain boundaries, dirt, later reactions, the precursor's decomposition in the gas and the growth of nuclei are left out, so a ratio of first steps' rates isn't a film's selectivity. This method's transition states missed our check against measurements: r²SCAN+rVV10 put 18 of 19, mostly of small molecules on silicon and metals, lower against the gas than experiments do, and was off by 0.38 eV on average (76% of their mean size, or 3.7 decades in a rate at 250 °C), and rev-vdW-DF2 by 0.30 eV (59%). A second check judged r²SCAN+rVV10's mean errors by pass marks that we fixed beforehand. Its measurements are mostly of small molecules, and its desorptions mostly of weakly bound ones, near 200 K. The 55 free-energy barriers to desorption from metals were 22% off, mostly too high, which passes, but is no better than guessing one value for all (rev-vdW-DF2 was 30% off, mostly too low, and misses). Without Au and Ag r²SCAN+rVV10's error is 32%, which would miss. The 31 on bare oxides and graphite were 18% off, which passes (rev-vdW-DF2 was 29% off, and misses). The 20 prefactors of desorption were 1.5 decades off, mostly too high, which only just passes, but is no better than guessing one value for all. The 16 free-energy barriers to a first reaction on metals were 26% off, mostly too low, which misses (rev-vdW-DF2 was 26% off, mostly too low, and misses). The 14 free-energy barriers to a layer's decomposition on metals were 51% off, mostly too high, which misses, and is no better than guessing one value for all (rev-vdW-DF2 was 50% off, and misses). The worst was four times too high, in a perfect layer that left its fragments no free site, and 3 more layers gave no value. The 10 chances that a precursor reacts at a collision were 4.2 decades off, too high in 8, which misses, and is no better than guessing one value for all (rev-vdW-DF2 was 4.0 decades off, too high in 8, and misses). About half of those references are our estimates from the dose that saturates a face, whereas the calculation is for its best site. The 12 chances that H₂ or CH₄ reacts at a collision with a metal were 1.6 decades off, too high in 12, which passes (rev-vdW-DF2 was 1.0 decades off, too high in 10, and passes). The 43 full layers' densities were 27% off, which misses. On metals the outcome was right for 42 of 43 molecules that react on heating, and 18 of 27 that leave whole, which misses. Another 5 of its slowest cases hadn't ended. No rate was checked for a precursor of Mo, Ru or Hf, on a native oxide, or for any precursor on a layer.", "definitions": "Energies are electronic ones, in eV, with no zero-point term. A binding energy, a top and a reaction energy count from the surface and the molecule apart, and are negative where they lie lower. A reaction's top is its highest saddle, or what stands in for one, and its products may lie higher still. Its barrier is that top above the whole molecule's bound state, as it's given. No barrier was searched between that state and the gas or a path's start, so the desorption barrier is taken as the binding's size. A reaction's values are those of the site where its path was followed, and its product may lie lower at another. A table of the fastest reaction's rates takes each method's own fastest at each temperature. But on a layer each reaction's way in from the gas was followed too, and gives the top where it's the harder step. A layer's loss counts from the intact layer, with any co-reactant apart. It's that of one of the better-held molecules, so a weaker one may go sooner, and the last ones later. A method that has no value for it is given r²SCAN+rVV10's in the fates. Those and the uptakes are a freshly dosed layer's, before any co-reactant. A star marks what is bound to the surface, and ·H a molecule or ligand that has taken up a hydrogen.", "rates": {"about": "Rates are by transition-state theory, from each named method's energies on r²SCAN+rVV10's structures, with a value for each temperature. The spread is the range of the methods' logarithms. rev-vdW-DF2 and optB88-vdW are close kin, so their agreement shows little. Gases are ideal, with their translation, rigid rotation, symmetry number and spin. Calculated vibrations are r²SCAN+rVV10's harmonic ones, of the whole molecule and of the surface's light atoms that it engages. A small imaginary one counts as real, and any under 50 cm⁻¹ is raised to that. Vibrations from the clean face are r²SCAN+rVV10's harmonic ones for the same sort of state without the inhibitor, so they leave out any entropy that crowding takes. Estimated vibrations come from a rule of ours, which turns a gas's rigid motions into soft vibrations and is fitted to calculated ones, so their prefactors are only typical ones. On 919 calculated states, most of them outside that fit, it misses the free energy's thermal part by 12% on average (about 13-fold in a rate at 280 °C), and by far more with bulky ligands, so it's shifted to match a like calculated state where there is one. Every site is taken to cover 0.2 nm², to match the calculated one, to ignore its neighbours and to trap each molecule that strikes it while it's empty. Desorption follows from that by detailed balance. “At once” marks a constant over kT/h, about 10¹³ s⁻¹, where this theory fails and no spread is given. A reaction's rate is how fast an unreacted site is converted for good, if that were its only reaction. A product can fall back until its by-product leaves, or until a further step uses it up, which is assumed to take a second. Only the time that a site spends unreacted is counted, so a rate can exceed that step's. A reaction with no barrier, whose product lies below the bound molecule, is taken straight from the gas, with no wait as that molecule, so its rate is an upper limit. A layer's group that leaves as a molecule counts as lost only once it's in the gas. An H atom that splits off an arriving molecule on a metal is assumed not to return. The rate includes the wait for a molecule, so it can't exceed the collisions, and methods that all reach that limit may still differ on the barrier. Tunnelling, other conformers and a weakly bound molecule's free gliding are left out, so the spread isn't the whole error. These are single steps on an ideal face, and not rates of growth.", "celsius": [250, 400, 550], "pressures_Pa": {"precursor": 10, "inhibitor": 100, "co-reactant": 100}}, "surfaces": {"Mo(110)": {"is": "bare Mo(110)", "work_function_eV": {"r²SCAN+rVV10": 4.74}}, "ZrO₂": {"is": "hydroxylated monoclinic ZrO₂(-111), with 4.5 bridging OH per nm²", "note": "Every OH bridges two Zr, whereas half of those on the like face of HfO₂ are terminal, so the two differ in their sites as well as their cation.", "slab's_band_edges_from_the_vacuum_eV": {"r²SCAN+rVV10": {"highest_filled": -6.52, "lowest_empty": -2.09}, "HSE06-D3(BJ)": {"highest_filled": -7.22, "lowest_empty": -1.67}}}}, "precursor_on_the_clean_surfaces": {"Mo(110)": {"cell": "1.12 nm², 64 atoms before the gas, 3×3 k-points and 540 eV", "doubts": ["Some of these results are doubtful; see the notes after them."], "whole_molecule": {"held_by": "4 bonds between its Mo and the face's Mo, 4 bonds between its O and the face's Mo and 5 bonds between its Cl and the face's Mo", "shortest_distances_Å": {"its Mo to the face's Mo": 2.39, "its O to the face's Mo": 1.91, "its Cl to the face's Mo": 2.51}, "its_most_stretched_bond": "Mo–Cl, by 27%", "bader_charge_of_the_bound_molecule_e": -2.42, "binding_energy_eV": {"r²SCAN+rVV10": -5.06, "rev-vdW-DF2": -4.54, "optB88-vdW": -4.52, "spread": "0.54 eV (11%)"}, "vibrations": "calculated", "desorption": {"log10_prefactor_per_second_at_400_C": 17.6, "log10_rate_constant_per_second": {"r²SCAN+rVV10": [-30.1, -19.5, -12.7], "rev-vdW-DF2": [-25.1, -15.5, -9.5], "optB88-vdW": [-24.9, -15.4, -9.4], "spread": [5.2, 4.1, 3.3]}}}, "fastest_reaction_by_r²SCAN+rVV10_at_400_C": {"equation": "MoO₂Cl₂ → MoO₂Cl* + Cl*", "doubts": ["Some of these results are doubtful; see the notes after them."], "sort": "scission of its Mo–Cl bond", "bader_charge_of_the_gas's_atoms_at_its_end_e": -2.71, "vibrations": "calculated", "notes_on_the_results": {"doubts": ["No barrier was found on the path to its product, so its rate is an upper limit.", "Its reaction energy is that of a lower form of the product, to which no way was calculated."]}}, "other_reactions": [{"equation": "MoO₂Cl₂ → MoOCl* + O* + Cl*, in which further bonds part too", "doubts": ["Some of these results are doubtful; see the notes after them."], "notes_on_the_results": {"doubts": ["Another proposed path, which might be lower, came to nothing in DFT.", "One of its bonds parts where no saddle was located, so its saddle is that of another stage.", "Bonds other than its own changed too, and the energies include that."]}}], "notes_on_the_results": {"doubts": ["The bound molecule has a bond far longer than in the gas (Mo–Cl, by 27%), so it's only loosely called whole.", "The single point of the bound molecule has a force of 0.18 eV/Å, where the run that made its structure had 0.02. That run had no spin, and the single point has moments."]}}, "ZrO₂": {"cell": "1.33 nm², 126 atoms before the gas, 1×1 k-points and 540 eV", "doubts": ["Some of these results are doubtful; see the notes after them."], "whole_molecule": {"held_by": "2 bonds between its Mo and the face's O, 1 bond between its O and the face's Zr, 1 bond between its Cl and the face's Zr, 1 hydrogen bond between its O and the face's H and 1 hydrogen bond between its Cl and the face's H", "shortest_distances_Å": {"its Mo to the face's O": 2.0, "its O to the face's Zr": 2.25, "its Cl to the face's Zr": 2.89}, "its_most_stretched_bond": "Mo–Cl, by 14%", "bader_charge_of_the_bound_molecule_e": -0.31, "binding_energy_eV": {"r²SCAN+rVV10": -2.68, "rev-vdW-DF2": -2.22, "optB88-vdW": -2.38, "HSE06-D3(BJ)": -2.89, "ωB97M-V": -2.69, "spread": "0.67 eV (25%)"}, "vibrations": "calculated", "desorption": {"log10_prefactor_per_second_at_400_C": 17.7, "log10_rate_constant_per_second": {"r²SCAN+rVV10": [-6.8, -1.3, 2.1], "rev-vdW-DF2": [-2.5, 2.1, 4.9], "optB88-vdW": [-4.0, 0.9, 3.9], "HSE06-D3(BJ)": [-8.9, -2.9, 0.8], "ωB97M-V": [-6.9, -1.4, 2.1], "spread": [6.4, 5.0, 4.1]}}}, "fastest_reaction_by_r²SCAN+rVV10_at_400_C": {"equation": "O–H* + MoO₂Cl₂ → O–MoO₂Cl* + HCl", "doubts": ["Some of these results are doubtful; see the notes after them."], "sort": "exchange of its Cl with the face's O–H", "lengths_at_its_top_Å": {"O–H, parting": 0.98, "H–Cl, forming": 2.21, "Mo–O, forming": 2.03}, "reaction_energy_with_the_by_product_in_the_gas_eV": {"r²SCAN+rVV10": -1.97, "rev-vdW-DF2": -1.67, "optB88-vdW": -1.77, "HSE06-D3(BJ)": -2.13, "ωB97M-V": -1.94, "spread": "0.46 eV (23%)"}, "desorption_barrier_of_the_by_product_eV": {"r²SCAN+rVV10": 0.67, "rev-vdW-DF2": 0.58, "optB88-vdW": 0.64, "HSE06-D3(BJ)": 0.68, "ωB97M-V": 0.59, "spread": "0.10 eV (15%)"}, "vibrations": "calculated", "log10_prefactor_per_second_at_400_C": 12.3, "notes_on_the_results": {"doubts": ["One of its bonds parts where no saddle was located, so its saddle is that of another stage."]}}, "other_reactions": [{"equation": "MoO₂Cl₂ → MoO₂Cl* + Cl*", "notes_on_the_results": {"doubts": ["At 400 °C its product mostly falls back."]}}, {"equation": "O–H* + MoO₂Cl₂ → O–MoOCl₂(OH)*", "notes_on_the_results": {"doubts": ["At 400 °C its product mostly falls back."]}}], "notes_on_the_results": {"doubts": ["The face has rearranged under the bound molecule, in that 1 of its Zr–O bonds parted. The binding includes that, and no barrier to it was searched for."]}}}, "inhibitor_on_the_clean_surfaces": {"Mo(110)": {"cell": "1.12 nm², 64 atoms before the gas, 3×3 k-points and 510 eV", "whole_molecule": {"held_by": "6 bonds between its C and the face's Mo", "shortest_distances_Å": {"its C to the face's Mo": 2.14}, "its_most_stretched_bond": "C–C, by 17%", "bader_charge_of_the_bound_molecule_e": -1.14, "binding_energy_eV": {"r²SCAN+rVV10": -4.51, "rev-vdW-DF2": -4.14, "optB88-vdW": -4.0, "spread": "0.51 eV (11%)"}, "vibrations": "calculated", "desorption": {"log10_prefactor_per_second_at_400_C": 18.6, "log10_rate_constant_per_second": {"r²SCAN+rVV10": [-24.5, -14.9, -8.8], "rev-vdW-DF2": [-20.9, -12.1, -6.5], "optB88-vdW": [-19.6, -11.0, -5.7], "spread": [4.9, 3.9, 3.1]}}}, "fastest_reaction_by_r²SCAN+rVV10_at_400_C": {"equation": "hexyne → C₆H₉* + H*, by C–H scission", "doubts": ["Some of these results are doubtful; see the notes after them."], "sort": "scission of one of its C–H bonds", "lengths_at_its_top_Å": {"C–H, parting": 1.64}, "bader_charge_of_the_gas's_atoms_at_its_end_e": -1.77, "vibrations": "calculated", "log10_prefactor_per_second_at_400_C": 13.3, "notes_on_the_results": {"doubts": ["By r²SCAN+rVV10 at 400 °C its H could return within a second, so its rate holds only if that H is carried off.", "Its reaction energy is that of a lower form of the product, to which no way was calculated."]}}}, "ZrO₂": {"cell": "1.33 nm², 126 atoms before the gas, 1×1 k-points and 540 eV", "whole_molecule": {"held_by": "no bond or hydrogen bond, going by distances", "shortest_distances_Å": {"its H to the face's Zr": 2.79}, "bader_charge_of_the_bound_molecule_e": 0.0, "binding_energy_eV": {"r²SCAN+rVV10": -0.81, "rev-vdW-DF2": -0.67, "optB88-vdW": -0.88, "HSE06-D3(BJ)": -0.95, "ωB97M-V": -0.86, "spread": "0.28 eV (35%)"}, "vibrations": "calculated", "desorption": {"log10_prefactor_per_second_at_400_C": 16.8, "log10_rate_constant_per_second": {"r²SCAN+rVV10": [10.2, 11.7, 12.6], "rev-vdW-DF2": [11.6, 12.8, "at once"], "optB88-vdW": [9.5, 11.2, 12.2], "HSE06-D3(BJ)": [8.9, 10.7, 11.8], "ωB97M-V": [9.8, 11.4, 12.3], "spread": [2.7, 2.1, null]}}}, "fastest_reaction_by_r²SCAN+rVV10_at_400_C": {"equation": "O–H* + hexyne → O–(hexyne·H)*", "doubts": ["Some of these results are doubtful; see the notes after them."], "sort": "addition of the face's O–H across its C≡C bond", "lengths_at_its_top_Å": {"O–C, forming": 2.04}, "bader_charge_of_the_gas's_atoms_at_its_end_e": 0.6, "vibrations": "calculated", "log10_prefactor_per_second_at_400_C": 12.0, "notes_on_the_results": {"doubts": ["By r²SCAN+rVV10 at 400 °C its product mostly falls back, so its rate rests on the assumed further step, and would be higher if that is quicker.", "Its top is that of an earlier step, on the one way that DFT traced back from its path's start, and another way might be lower.", "A path with a saddle 0.34 eV lower was passed over, for its poorer product or its other stages.", "Its reaction energy is that of a lower form of the product, to which no way was calculated."]}}, "other_reactions": [{"equation": "hexyne → C₆H₁₀*, with new covalent bonds", "doubts": ["Its top is the highest structure on the lowest way through all that DFT's search calculated, and may be no true saddle."], "notes_on_the_results": {"doubts": ["At 400 °C its product mostly falls back."]}}]}}, "inhibitor_layers": {"Mo(110)": {"form": "a layer of C₆H₉ from hexyne, held by C–Mo bonds (hexyne → C₆H₉* + ½ H₂)", "molecules_in_the_cell": 5, "molecules_per_nm2": 3.3, "height_Å": 4.7, "bonds_to_the_face": {"C–Mo": {"for_each_molecule": 7.2, "mean_Å": 2.26}}, "share_of_the_face_hidden_from_above": 0.96, "widest_opening_from_above_Å": 0.9, "widest_opening_with_one_missing_Å": 2.6, "energy_of_adding_the_first_eV": {"r²SCAN+rVV10": -3.76, "rev-vdW-DF2": -3.53, "optB88-vdW": -3.39, "spread": "0.37 eV (10%)"}, "loss_by_H₂": {"equation": "C₆H₉* + H₂ → hexyne + H*", "doubts": ["Some of these results are doubtful; see the notes after them."], "note": "In r²SCAN+rVV10 its top is crossed far faster than this, and the rate is set by the escape of what leaves.", "reaction_energy_with_the_by_product_adsorbed_eV": {"r²SCAN+rVV10": -1.22, "rev-vdW-DF2": -1.0, "optB88-vdW": -1.0, "spread": "0.22 eV (18%)"}, "reaction_energy_with_the_by_product_in_the_gas_eV": {"r²SCAN+rVV10": 1.8, "rev-vdW-DF2": 1.67, "optB88-vdW": 1.59, "spread": "0.21 eV (12%)"}, "vibrations": "calculated", "log10_rate_per_molecule_per_second": {"r²SCAN+rVV10": [-10.0, -4.3, -1.7], "rev-vdW-DF2": [-7.2, -3.3, -0.9], "optB88-vdW": [-6.4, -2.7, -0.4], "spread": [3.6, 1.6, 1.3]}, "notes_on_the_results": {"doubts": ["One of its bonds parts where no saddle was located, so its saddle is that of another stage.", "Its saddle is very loose, or another motion's.", "The layer is crowded, in that its weakest molecule gains 1.1 eV less than a lone one in r²SCAN+rVV10. Any one molecule's loss can relieve that, so a fast loss may only thin the layer."]}}}, "ZrO₂": {"form": "a layer of C₆H₁₁ from hexyne, held by C–O and C–Zr bonds, in place of some of the face's H (hexyne + H* → C₆H₁₁*)", "doubts": ["Some of these results are doubtful; see the notes after them."], "molecules_in_the_cell": 4, "molecules_per_nm2": 3.0, "height_Å": 4.1, "bonds_to_the_face": {"C–Zr": {"for_each_molecule": 1.0, "mean_Å": 2.7}, "C–O": {"for_each_molecule": 1.0, "mean_Å": 1.33}}, "share_of_the_face_hidden_from_above": 0.93, "widest_opening_from_above_Å": 1.7, "widest_opening_with_one_missing_Å": 4.0, "face's_protons_left_in_the_cell": {"O–H": 2}, "energy_of_adding_the_first_eV": {"r²SCAN+rVV10": -1.97, "rev-vdW-DF2": -1.78, "optB88-vdW": -1.91, "HSE06-D3(BJ)": -2.11, "ωB97M-V": -1.86, "spread": "0.33 eV (17%)"}, "notes_on_the_results": {"doubts": ["By r²SCAN+rVV10 this form wouldn't be taken up in 100 s at 100 Pa and then stay for a second, between 100 and 300 °C, so the layer may not form.", "Its first molecule's energy is -1.97 eV in r²SCAN+rVV10, where the separate calculation of its reactions on the clean face gave -1.25, at another site or in another pose or cell."]}}}, "precursor_on_a_full_layer": {"Mo(110)": {"cell": "1.54 nm², with 163 atoms in the slab and its layer, 2×2 k-points and a cutoff of 540 eV", "doubts": ["Some of these results are doubtful; see the notes after them."], "not_searched": ["No attack on the inhibitor was searched, since none of the usual sorts suits it and this precursor."], "whole_molecule": {"held_by": "the charge that it has traded with the surface, with no bond or hydrogen bond, going by distances", "shortest_distances_Å": {"its O to an inhibitor's H": 2.4}, "height_of_its_Mo_above_the_undisturbed_layer's_highest_heavy_atom_Å": 2.0, "bader_charge_of_the_bound_molecule_e": -0.43, "binding_energy_eV": {"r²SCAN+rVV10": -0.68, "rev-vdW-DF2": -0.56, "optB88-vdW": -0.74, "spread": "0.18 eV (26%)"}, "vibrations": "estimated", "desorption": {"log10_prefactor_per_second_at_400_C": 16.4, "log10_rate_constant_per_second": {"r²SCAN+rVV10": [11.3, 12.4, 13.1], "rev-vdW-DF2": [12.4, "at once", "at once"], "optB88-vdW": [10.7, 12.0, 12.8], "spread": [1.7, null, null]}}}, "notes_on_the_results": {"doubts": ["The bound precursor is partly or wholly an ion, with no bond to the face or the layer. Such ions repel, so this binding holds only for about one to a cell, and doesn't show that they would fill the sites. No hybrid checked that transfer of charge, which semilocal functionals tend to overstate."]}}, "ZrO₂": "It wasn't calculated, since this layer isn't shown to stay at any of these temperatures, by any of the methods."}, "precursor_on_a_layer_with_one_molecule_missing": {"Mo(110)": {"cell": "1.54 nm², with 148 atoms in the slab and its layer, 2×2 k-points and a cutoff of 540 eV", "not_searched": ["No further reaction was searched, since in the learned potential the precursor reacts freely with the face itself."], "whole_molecule": {"held_by": "bonding of its Mo to the face's Mo, bonding of its O to the face's Mo and bonding of its Cl to the face's Mo", "shortest_distances_Å": {"its Mo to the face's Mo": 2.53}, "height_of_its_Mo_above_the_undisturbed_layer's_highest_heavy_atom_Å": -1.8, "bader_charge_of_the_bound_molecule_e": -2.28, "binding_energy_eV": {"r²SCAN+rVV10": -4.7, "rev-vdW-DF2": -4.09, "optB88-vdW": -4.1, "spread": "0.61 eV (13%)"}, "vibrations": "estimated", "desorption": {"log10_prefactor_per_second_at_400_C": 18.2, "log10_rate_constant_per_second": {"r²SCAN+rVV10": [-26.1, -16.2, -10.0], "rev-vdW-DF2": [-20.2, -11.6, -6.2], "optB88-vdW": [-20.2, -11.6, -6.2], "spread": [5.9, 4.6, 3.8]}}}, "fastest_reaction_by_r²SCAN+rVV10_at_400_C": {"equation": "MoO₂Cl₂ → MoO₂Cl* + Cl*", "doubts": ["Some of these results are doubtful; see the notes after them."], "sort": "scission of its Mo–Cl bond", "lengths_at_its_top_Å": {"Mo–Cl, parting": 2.94}, "reaction_energy_eV": {"r²SCAN+rVV10": -4.83, "rev-vdW-DF2": -4.15, "optB88-vdW": -4.07, "spread": "0.76 eV (16%)"}, "vibrations": "from the clean face and estimated", "log10_prefactor_per_second_at_400_C": 13.2, "notes_on_the_results": {"doubts": ["By r²SCAN+rVV10 at 400 °C its product mostly falls back, so its rate rests on the assumed further step, and would be higher if that is quicker, as when its parts move apart on the metal or one of them desorbs.", "Its saddle wasn't followed down to the reactants and the products.", "Other bonds changed too, or an inhibitor was pushed up, and the energies include that."]}}}, "ZrO₂": "It wasn't calculated, since this layer isn't shown to stay at any of these temperatures, by any of the methods."}, "comparison": {"about": "These are calculated steps on ideal slabs, and no forecast of whether or where a film grows, even where the methods agree. A rule that we built on such steps called 22 of 50 published cases of selective deposition rightly (44%), where always saying “no selectivity” gets 25. What follows comes from the same states as the rates above. The precursor's uptake is how often an empty site gains it for at least a second. Where the bound molecule stays that long, every collision is assumed to count, less any that a calculated saddle before that state turns back. Otherwise it's the collisions times the chance of its likeliest reaction that leaves its central atom there. It has a range where a product can fall back or carry that atom off, or where the whole molecule, if it ignored its neighbours, would fill most sites but leaves within a second, as the further step that uses that state up takes a second or no time. Where r²SCAN+rVV10 has a by-product leave within that second, its calculated exit is the further step, and gives no range. By our own criterion the inhibitor stays where a lone molecule takes the layer's form within 100 s at 100 Pa, and then can't return to the gas within a second. A form that loses an H to a metal, or an acidic one to a bare metallic nitride's N or a metal's adsorbed O (whose hop to the metal is assumed), stays instead unless it's over 0.2 eV uphill in free energy, with that H adsorbed or gone as H₂ at 0.1 Pa, and always where we lack the H's energy. The layer is then taken to be complete, unless heat removes one of its molecules, or takes one over the top of a scission on a metal (other than a β hydrogen's), within a second, which may only thin it, and the precursor then has no rate. Nor has it where a form that wouldn't last crosses such a top, or loses one of two fragments other than H, sooner than it returns to the gas. Otherwise, where no form stays the surface is taken to be clean, though a few molecules may still break there, and where only another form does, whose layer wasn't calculated, the precursor has no rate. A layer is full by our own cut-off on what a further molecule gains, and a missing molecule's site is as it was before the inhibitor came. Further bonds, cross-links and reactions of a molecule's leftover ligands are left out, and only a few sorts of loss were searched. A form that has given off a by-product is assumed not to return, though on a hydroxylated oxide it might, by taking a neighbouring OH's proton.", "the_inhibitor's_fate": {"Mo(110)": {"note": "These leave out its decomposition, which has no calculated rate.", "r²SCAN+rVV10": ["stays unless it decomposes", "stays unless it decomposes", "stays unless it decomposes"], "rev-vdW-DF2": ["stays unless it decomposes", "stays unless it decomposes", "stays unless it decomposes"], "optB88-vdW": ["stays unless it decomposes", "stays unless it decomposes", "stays unless it decomposes"]}, "ZrO₂": {"r²SCAN+rVV10": ["doesn't stay by the paths that were found", "doesn't stay by the paths that were found", "doesn't stay"], "rev-vdW-DF2": ["doesn't stay by the paths that were found", "doesn't stay by the paths that were found", "doesn't stay"], "optB88-vdW": ["doesn't stay by the paths that were found", "doesn't stay by the paths that were found", "doesn't stay"], "HSE06-D3(BJ)": ["doesn't stay by the paths that were found", "doesn't stay by the paths that were found", "doesn't stay"], "ωB97M-V": ["doesn't stay by the paths that were found", "doesn't stay by the paths that were found", "doesn't stay"]}}, "log10_of_the_precursor's_uptake_on_Mo(110)_over_that_on_ZrO₂": {"without the inhibitor": {"r²SCAN+rVV10": [0.0, 0.0, 0.0], "rev-vdW-DF2": [0.0, 0.0, 0.0], "optB88-vdW": [0.0, 0.0, 0.0], "spread": [0.0, 0.0, 0.0]}}, "at_400_C": {"the inhibitor": "By r²SCAN+rVV10, on Mo(110) the inhibitor stays unless it decomposes, and on ZrO₂ it doesn't stay by the paths that were found. On Mo(110) one more molecule would still lower the free energy, by about 0.5 eV, so a real layer may be denser, and may block better. On Mo(110) no rate is given for the layer's loss by heat. The film's own surface is like Mo(110), so in this model further doses of the inhibitor would fare on the film as they do there.", "without the inhibitor": "By r²SCAN+rVV10, on Mo(110) the precursor binds by 5.1 eV and stays, and is assumed to be taken up at every collision, which is an upper limit, as any barrier on its way in is left out. On Mo(110) its bound state already has a bond far longer than in the gas, and so is partly reacted. On ZrO₂ the precursor binds by 2.7 eV and stays, and is assumed to be taken up at every collision, which is an upper limit, as any barrier on its way in is left out. On ZrO₂ the face has to rearrange to reach its bound state. Its calculated uptake is within tenfold on the two by all 3 methods. It's over 1 s⁻¹ on both by all 3 methods."}}, "run_times": {"about": "Measured hours of all the calculations that this pair draws on, most of which other records share. A card is a GPU.", "programs": ["dft", "dft", "PET-MAD-S 1.6.0", "simple-dftd3 1.7"], "r²SCAN+rVV10": {"core_hours": 928.9, "card_hours": 0.27}, "rev-vdW-DF2": {"core_hours": 121.83}, "optB88-vdW": {"core_hours": 113.29}, "HSE06-D3(BJ)": {"core_hours": 4.63, "card_hours": 0.16}, "ωB97M-V": {"core_hours": 33.37, "card_hours": 0.38}, "searches, and other runs": {"core_hours": 394.01, "card_hours": 0.21}}}